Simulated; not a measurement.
{"material": "SrZrO₃/Sr₀.₅Ca₀.₅HfO₃ on LaSc₀.₇₅In₀.₂₅O₃(001)", "family": "junctions of perovskite oxides", "design": {"substrate": "LaSc0.75In0.25O3", "face": "001", "first": "SrZrO3", "second": "Sr0.5Ca0.5HfO3"}, "junction": "SrZrO₃/Sr₀.₅Ca₀.₅HfO₃ on LaSc₀.₇₅In₀.₂₅O₃(001)", "structure": "perovskite", "substrate": "LaSc₀.₇₅In₀.₂₅O₃", "face": "(001)", "method": {"program": "dft", "version": "0.2.0 for most permittivities and relaxations of superlattices", "settings": "PAW at 520 eV. Each layer is relaxed in r²SCAN as a strained bulk crystal. Its band edges are those of a dielectric-dependent hybrid, which is PBE0 with its share of exact exchange set once to the inverse of the layer's electronic permittivity in r²SCAN. r²SCAN adds the shifts from a finer k-mesh and from spin–orbit coupling. The potentials at the atoms of an r²SCAN superlattice line up the two layers, whose middles are held while the interfaces relax, and the barriers are the mean of its two interfaces'."}, "check_against_measurements": {"summary": "The barrier for holes was compared with five measured junctions (Schafranek et al., 2011; Treske et al., 2015; Baniecki et al., 2017; Kim et al., 2019; Hoffmann et al., 2026), which are too few for a verdict. Two of the five are photoemission values that their authors think 0.3 and 0.4 eV too small, and two more junctions were left out since laboratories disagree. Its mean error was 0.58 eV in a value, more than the measured values' mean size of 0.34 eV, and 0.43 eV in a change between two junctions, which beats predicting no change (0.73 eV) only through one of the five. Two barriers calculated as 1.1 eV were measured as 0.16 and 0.30 eV, and one calculated as −0.54 eV as 0.15 eV. HSE06, which hadn't been chosen beforehand, did better on the same five, with 0.37 eV in a value and 0.16 eV in a change. The barrier for electrons did worse than predicting no change, with a mean error of 1.2 eV on six junctions, whose values were derived from valence offsets and gaps, or from tunnelling fits that their authors call underestimates (Kim et al., 2017 and 2019; Cho et al., 2021). Alloys and the gaps are unchecked.", "properties": {"barrier for holes": {"bar": "missed, with too few cases, an error in a change of 0.43 eV, against a bar of 0.35 and 0.73 for predicting no change, and an error in a value of 0.58 eV, against a bar of 0.17", "least_change_taken_as_resolved": "0.75 eV"}}, "failed": {"barrier for electrons": "an error in a change of 0.83 eV, against a bar of 0.13 and 0.27 for predicting no change"}}, "warnings": "An alloy is one small ordered cell, the interfaces are undoped, and the atoms don't vibrate. Whether a layer could be grown, or would relax its strain, separate or take another structure, is untested. Each bulk layer keeps a centre of inversion, so a ferroelectric is calculated unpolarised. The superlattice's free planes can polarise. In five junctions with a titanate, barring their moves in the plane changed the r²SCAN line-up by up to 0.05 eV. Relaxed in the DFT code's r²SCAN, eleven alloys' lattice constants lay from 0.1% below to 0.8% above the interpolated ones, so an alloy's strains can be out by that much. Two B cations in equal amounts are in rock-salt order, whose gap may be far from a random alloy's. The layers share an AO plane at one interface and a BO₂ plane at the other, and the barriers are the mean of the two. Those planes leave no charge even where the cations' valences differ, so any electron gas is left out.", "definitions": "The barrier for electrons is the second layer's conduction edge less the first's, and that for holes is the first's valence edge less the second's. Of the four methods, the last is the result, and the only one that the check against measurements speaks of. The substrate only sets the lattice in the plane. Strain is positive under tension, against a lattice that in an alloy is interpolated linearly between calculated ones.", "barriers_from_the_first_layer_into_the_second_eV": {"r²SCAN": {"electrons": 0.57, "holes": -0.068}, "HSE06": {"electrons": 0.631, "holes": -0.063}, "dielectric-dependent hybrid": {"electrons": 0.666, "holes": -0.016}, "that hybrid with spin–orbit coupling": {"electrons": 0.633, "holes": -0.059}}, "calculated_alignment": "between straddling and staggered, as one barrier is under 0.1 eV", "layers": [{"material": "SrZrO₃", "is_an_ordered_model_of_an_alloy": false, "strains_along_the_cell_vectors_in_the_plane_percent": [-0.91, -0.91], "principal_strains_in_the_plane_percent": [-0.91, -0.91], "strain_along_the_growth_percent": 0.56, "mean_bonds_A": {"Zr–O": 2.094}, "mean_B_O_B_angles_degrees": {"in the plane": 154.9, "across the plane": 156.9}, "electronic_permittivity_r2scan": 4.25, "share_of_exact_exchange": 0.235, "orbitals_of_the_edges_r2scan": {"valence": {"O 2p": 0.978, "Sr 5s": 0.009}, "conduction": {"O 2p": 0.026, "Zr 4d": 0.974}}, "gap_eV": {"r²SCAN": 4.28, "HSE06": 5.298, "dielectric-dependent hybrid": 5.919, "that hybrid with spin–orbit coupling": 5.913}, "structure_before_relaxing_A": {"symbols": ["O", "O", "O", "O", "O", "O", "O", "O", "O", "O", "O", "O", "Zr", "Zr", "Zr", "Zr", "Sr", "Sr", "Sr", "Sr"], "cell": [[5.759, 0.0, 0.0], [0.0, 5.759, 0.0], [0.0, 0.0, 8.265306]], "positions": [[1.295775, 1.583725, -0.206618], [4.175275, 1.295775, 0.206618], [1.583725, 4.463225, -0.206618], [4.463225, 4.175275, 0.206618], [0.287971, 0.0, 2.066326], [2.591529, 2.8795, 2.066326], [1.295775, 1.583725, 4.339271], [4.175275, 1.295775, 3.926035], [1.583725, 4.463225, 4.339271], [4.463225, 4.175275, 3.926035], [-0.287971, 0.0, 6.198979], [3.167471, 2.8795, 6.198979], [0.0, 0.0, 0.0], [2.8795, 2.8795, 0.0], [0.0, 0.0, 4.132653], [2.8795, 2.8795, 4.132653], [2.8795, 0.0, 2.066326], [0.0, 2.8795, 2.066326], [2.8795, 0.0, 6.198979], [0.0, 2.8795, 6.198979]]}, "structure_after_relaxing_A": {"symbols": ["O", "O", "O", "O", "O", "O", "O", "O", "O", "O", "O", "O", "Zr", "Zr", "Zr", "Zr", "Sr", "Sr", "Sr", "Sr"], "cell": [[5.759, 0.0, 0.0], [0.0, 5.759, 0.0], [0.0, 0.0, 8.266003]], "positions": [[1.207843, 1.672289, 7.954002], [4.087343, 1.207211, 0.312002], [1.671657, 4.551789, 7.954002], [4.551157, 4.086711, 0.312002], [0.409697, 0.100112, 2.066501], [2.469803, 2.979612, 2.066501], [1.207843, 1.672289, 4.445003], [4.087343, 1.207211, 3.821], [1.671657, 4.551789, 4.445003], [4.551157, 4.086711, 3.821], [5.349303, -0.100112, 6.199502], [3.289197, 2.779388, 6.199502], [0.0, -0.0, 0.0], [2.8795, 2.8795, 0.0], [0.0, -0.0, 4.133002], [2.8795, 2.8795, 4.133002], [2.910778, -0.17037, 2.066501], [-0.031278, 2.70913, 2.066501], [2.848222, 0.17037, 6.199502], [0.031278, 3.04987, 6.199502]]}}, {"material": "Sr₀.₅Ca₀.₅HfO₃", "is_an_ordered_model_of_an_alloy": true, "strains_along_the_cell_vectors_in_the_plane_percent": [0.86, 0.86], "principal_strains_in_the_plane_percent": [0.86, 0.86], "strain_along_the_growth_percent": -0.35, "mean_bonds_A": {"Hf–O": 2.09}, "mean_B_O_B_angles_degrees": {"in the plane": 152.8, "across the plane": 150.9}, "electronic_permittivity_r2scan": 4.08, "share_of_exact_exchange": 0.245, "orbitals_of_the_edges_r2scan": {"valence": {"O 2p": 0.983, "Hf 5p": 0.007, "Hf 4f": 0.008}, "conduction": {"O 2p": 0.029, "Hf 5d": 0.97}}, "gap_eV": {"r²SCAN": 4.782, "HSE06": 5.866, "dielectric-dependent hybrid": 6.569, "that hybrid with spin–orbit coupling": 6.487}, "structure_before_relaxing_A": {"symbols": ["O", "O", "O", "O", "O", "O", "O", "O", "O", "O", "O", "O", "Hf", "Hf", "Hf", "Hf", "Sr", "Ca", "Sr", "Ca"], "cell": [[5.759, 0.0, 0.0], [0.0, 5.759, 0.0], [0.0, 0.0, 8.034701]], "positions": [[1.295775, 1.583725, -0.200847], [4.175275, 1.295775, 0.200847], [1.583725, 4.463225, -0.200847], [4.463225, 4.175275, 0.200847], [0.28798, 0.0, 2.008675], [2.59152, 2.8795, 2.008675], [1.295775, 1.583725, 4.218197], [4.175275, 1.295775, 3.816504], [1.583725, 4.463225, 4.218197], [4.463225, 4.175275, 3.816504], [-0.28798, 0.0, 6.026026], [3.16748, 2.8795, 6.026026], [0.0, 0.0, 0.0], [2.8795, 2.8795, 0.0], [0.0, 0.0, 4.017351], [2.8795, 2.8795, 4.017351], [2.8795, 0.0, 2.008675], [0.0, 2.8795, 2.008675], [2.8795, 0.0, 6.026026], [0.0, 2.8795, 6.026026]]}, "structure_after_relaxing_A": {"symbols": ["O", "O", "O", "O", "O", "O", "O", "O", "O", "O", "O", "O", "Hf", "Hf", "Hf", "Hf", "Sr", "Ca", "Sr", "Ca"], "cell": [[5.759, 0.0, 0.0], [0.0, 5.759, 0.0], [0.0, 0.0, 8.048043]], "positions": [[1.190291, 1.690538, 7.626236], [4.083619, 1.204648, 0.278701], [1.675381, 4.554352, 7.769342], [4.568709, 4.068462, 0.421807], [0.433893, 0.261707, 2.012011], [2.342493, 2.914424, 2.012011], [1.190291, 1.690538, 4.445828], [4.083619, 1.204648, 3.745321], [1.675381, 4.554352, 4.302722], [4.568709, 4.068462, 3.602214], [5.325107, -0.261707, 6.036032], [3.416507, 2.844576, 6.036032], [0.0, -0.0, 0.0], [2.8795, 2.8795, 0.0], [0.0, -0.0, 4.024021], [2.8795, 2.8795, 4.024021], [2.911791, -0.187456, 2.012011], [-0.032453, 2.670776, 2.012011], [2.847209, 0.187456, 6.036032], [0.032453, 3.088224, 6.036032]]}}], "superlattice": {"thicknesses_A": {"Sr₀.₅Ca₀.₅HfO₃": 22.1, "SrZrO₃": 26.9}, "atoms_held": [1, 3, 6, 8, 11, 14, 17, 20, 23, 26, 29, 31, 34, 36, 39, 42, 45, 48, 51, 53, 56, 59, 63, 66, 70, 73, 76, 79, 82, 85, 89, 92, 95, 98, 102, 105, 108, 111, 115, 118], "structure_before_relaxing_A": {"symbols": ["O", "O", "O", "O", "O", "O", "O", "O", "O", "O", "O", "O", "O", "O", "O", "O", "O", "O", "O", "O", "O", "O", "O", "O", "O", "O", "O", "O", "O", "O", "O", "O", "O", "Hf", "Hf", "Hf", "Hf", "Hf", "Hf", "Hf", "Hf", "Hf", "Hf", "Hf", "Sr", "Sr", "Sr", "Ca", "Ca", "Ca", "Sr", "Sr", "Ca", "Ca", "Ca", "O", "O", "O", "O", "O", "O", "O", "O", "O", "O", "O", "O", "O", "O", "O", "O", "O", "O", "O", "O", "O", "O", "O", "O", "O", "O", "O", "O", "O", "O", "O", "O", "O", "O", "O", "O", "O", "O", "O", "Zr", "Zr", "Zr", "Zr", "Zr", "Zr", "Zr", "Zr", "Zr", "Zr", "Zr", "Zr", "Zr", "Sr", "Sr", "Sr", "Sr", "Sr", "Sr", "Sr", "Sr", "Sr", "Sr", "Sr", "Sr", "Sr"], "cell": [[5.759, 0.0, 0.0], [0.0, 5.759, 0.0], [0.0, 0.0, 48.996628]], "positions": [[1.190291, 1.690538, 48.574821], [1.190291, 1.690538, 7.626236], [1.190291, 1.690538, 15.674279], [4.083619, 1.204648, 8.326744], [4.083619, 1.204648, 16.374787], [1.675381, 4.554352, 48.717927], [1.675381, 4.554352, 7.769342], [1.675381, 4.554352, 15.817385], [4.568709, 4.068462, 8.46985], [4.568709, 4.068462, 16.517893], [0.433893, 0.261707, 2.012011], [0.433893, 0.261707, 10.060054], [0.433893, 0.261707, 18.108097], [2.342493, 2.914424, 2.012011], [2.342493, 2.914424, 10.060054], [2.342493, 2.914424, 18.108097], [1.190291, 1.690538, 4.445828], [1.190291, 1.690538, 12.493871], [1.190291, 1.690538, 20.541914], [4.083619, 1.204648, 3.745321], [4.083619, 1.204648, 11.793364], [4.083619, 1.204648, 19.841407], [1.675381, 4.554352, 4.302722], [1.675381, 4.554352, 12.350765], [1.675381, 4.554352, 20.398808], [4.568709, 4.068462, 3.602214], [4.568709, 4.068462, 11.650257], [4.568709, 4.068462, 19.6983], [5.325107, 5.497293, 6.036032], [5.325107, 5.497293, 14.084075], [3.416507, 2.844576, 6.036032], [3.416507, 2.844576, 14.084075], [3.416507, 2.844576, 22.132118], [0.0, 0.0, 0.0], [0.0, 0.0, 8.048043], [0.0, 0.0, 16.096086], [2.8795, 2.8795, 8.048043], [2.8795, 2.8795, 16.096086], [0.0, 0.0, 4.024021], [0.0, 0.0, 12.072064], [0.0, 0.0, 20.120107], [2.8795, 2.8795, 4.024021], [2.8795, 2.8795, 12.072064], [2.8795, 2.8795, 20.120107], [2.911791, 5.571544, 2.012011], [2.911791, 5.571544, 10.060054], [2.911791, 5.571544, 18.108097], [5.726547, 2.670776, 2.012011], [5.726547, 2.670776, 10.060054], [5.726547, 2.670776, 18.108097], [2.847209, 0.187456, 6.036032], [2.847209, 0.187456, 14.084075], [0.032453, 3.088224, 6.036032], [0.032453, 3.088224, 14.084075], [0.032453, 3.088224, 22.132118], [1.207843, 1.672289, 23.886618], [1.207843, 1.672289, 32.152621], [1.207843, 1.672289, 40.418624], [4.087343, 1.207211, 24.510621], [4.087343, 1.207211, 32.776624], [4.087343, 1.207211, 41.042627], [4.087343, 1.207211, 0.312002], [1.671657, 4.551789, 23.886618], [1.671657, 4.551789, 32.152621], [1.671657, 4.551789, 40.418624], [4.551157, 4.086711, 24.510621], [4.551157, 4.086711, 32.776624], [4.551157, 4.086711, 41.042627], [4.551157, 4.086711, 0.312002], [0.409697, 0.100112, 26.26512], [0.409697, 0.100112, 34.531123], [0.409697, 0.100112, 42.797126], [2.469803, 2.979612, 26.26512], [2.469803, 2.979612, 34.531123], [2.469803, 2.979612, 42.797126], [1.207843, 1.672289, 28.643622], [1.207843, 1.672289, 36.909625], [1.207843, 1.672289, 45.175628], [4.087343, 1.207211, 28.019619], [4.087343, 1.207211, 36.285622], [4.087343, 1.207211, 44.551625], [1.671657, 4.551789, 28.643622], [1.671657, 4.551789, 36.909625], [1.671657, 4.551789, 45.175628], [4.551157, 4.086711, 28.019619], [4.551157, 4.086711, 36.285622], [4.551157, 4.086711, 44.551625], [5.349303, 5.658888, 22.132118], [5.349303, 5.658888, 30.398121], [5.349303, 5.658888, 38.664124], [5.349303, 5.658888, 46.930127], [3.289197, 2.779388, 30.398121], [3.289197, 2.779388, 38.664124], [3.289197, 2.779388, 46.930127], [0.0, 0.0, 24.198619], [0.0, 0.0, 32.464622], [0.0, 0.0, 40.730625], [2.8795, 2.8795, 24.198619], [2.8795, 2.8795, 32.464622], [2.8795, 2.8795, 40.730625], [2.8795, 2.8795, -0.0], [0.0, 0.0, 28.331621], [0.0, 0.0, 36.597624], [0.0, 0.0, 44.863627], [2.8795, 2.8795, 28.331621], [2.8795, 2.8795, 36.597624], [2.8795, 2.8795, 44.863627], [2.910778, 5.58863, 26.26512], [2.910778, 5.58863, 34.531123], [2.910778, 5.58863, 42.797126], [5.727722, 2.70913, 26.26512], [5.727722, 2.70913, 34.531123], [5.727722, 2.70913, 42.797126], [2.848222, 0.17037, 22.132118], [2.848222, 0.17037, 30.398121], [2.848222, 0.17037, 38.664124], [2.848222, 0.17037, 46.930127], [0.031278, 3.04987, 30.398121], [0.031278, 3.04987, 38.664124], [0.031278, 3.04987, 46.930127]]}, "structure_after_relaxing_A": {"symbols": ["O", "O", "O", "O", "O", "O", "O", "O", "O", "O", "O", "O", "O", "O", "O", "O", "O", "O", "O", "O", "O", "O", "O", "O", "O", "O", "O", "O", "O", "O", "O", "O", "O", "Hf", "Hf", "Hf", "Hf", "Hf", "Hf", "Hf", "Hf", "Hf", "Hf", "Hf", "Sr", "Sr", "Sr", "Ca", "Ca", "Ca", "Sr", "Sr", "Ca", "Ca", "Ca", "O", "O", "O", "O", "O", "O", "O", "O", "O", "O", "O", "O", "O", "O", "O", "O", "O", "O", "O", "O", "O", "O", "O", "O", "O", "O", "O", "O", "O", "O", "O", "O", "O", "O", "O", "O", "O", "O", "O", "Zr", "Zr", "Zr", "Zr", "Zr", "Zr", "Zr", "Zr", "Zr", "Zr", "Zr", "Zr", "Zr", "Sr", "Sr", "Sr", "Sr", "Sr", "Sr", "Sr", "Sr", "Sr", "Sr", "Sr", "Sr", "Sr"], "cell": [[5.759, 0.0, 0.0], [0.0, 5.759, 0.0], [0.0, 0.0, 48.996628]], "positions": [[1.240834, 1.635886, 48.624799], [1.190291, 1.690538, 7.626236], [1.190558, 1.69016, 15.678651], [4.083619, 1.204648, 8.326744], [4.083567, 1.20394, 16.379156], [1.686287, 4.558721, 48.682233], [1.675381, 4.554352, 7.769342], [1.675456, 4.553533, 15.819633], [4.568709, 4.068462, 8.46985], [4.568903, 4.06799, 16.523005], [0.436621, 0.240143, 2.011156], [0.433893, 0.261707, 10.060054], [0.435417, 0.259698, 18.11528], [2.333316, 2.937756, 2.017204], [2.342493, 2.914424, 10.060054], [2.344935, 2.918357, 18.116935], [1.188735, 1.690019, 4.438716], [1.190291, 1.690538, 12.493871], [1.192352, 1.692595, 20.55697], [4.0855, 1.207371, 3.733395], [4.083619, 1.204648, 11.793364], [4.086044, 1.205779, 19.842336], [1.674297, 4.553234, 4.315522], [1.675381, 4.554352, 12.350765], [1.678036, 4.554757, 20.42046], [4.567081, 4.067394, 3.59767], [4.568709, 4.068462, 11.650257], [4.573527, 4.066974, 19.716389], [5.322343, 5.497983, 6.035319], [5.325107, 5.497293, 14.084075], [3.417998, 2.840585, 6.035655], [3.416507, 2.844576, 14.084075], [3.422664, 2.82092, 22.146225], [0.014438, -0.007648, -0.010679], [0.0, 0.0, 8.048043], [0.000622, -0.000483, 16.100473], [2.8795, 2.8795, 8.048043], [2.879328, 2.879085, 16.100445], [3.2e-05, -0.004107, 4.021314], [0.0, 0.0, 12.072064], [0.001314, 0.002939, 20.132256], [2.878931, 2.883184, 4.024817], [2.8795, 2.8795, 12.072064], [2.880599, 2.876586, 20.13313], [2.914374, 5.577314, 1.997719], [2.911791, 5.571544, 10.060054], [2.914006, 5.568837, 18.11656], [5.725125, 2.654019, 2.018486], [5.726547, 2.670776, 10.060054], [5.724778, 2.670193, 18.115984], [2.846998, 0.190201, 6.03633], [2.847209, 0.187456, 14.084075], [0.034748, 3.088893, 6.035563], [0.032453, 3.088224, 14.084075], [0.02896, 3.103776, 22.136014], [1.152884, 1.724751, 23.776401], [1.207843, 1.672289, 32.152621], [1.207237, 1.67267, 40.418092], [4.051243, 1.19156, 24.489037], [4.087343, 1.207211, 32.776624], [4.086821, 1.206461, 41.042407], [4.124477, 1.217096, 0.286035], [1.66362, 4.562045, 23.890764], [1.671657, 4.551789, 32.152621], [1.672494, 4.552681, 40.420904], [4.530646, 4.10445, 24.549053], [4.551157, 4.086711, 32.776624], [4.55188, 4.086, 41.042622], [4.597462, 4.060858, 0.38482], [0.415784, 0.133305, 26.24845], [0.409697, 0.100112, 34.531123], [0.407933, 0.103603, 42.799837], [2.461148, 2.954279, 26.25126], [2.469803, 2.979612, 34.531123], [2.469207, 2.975006, 42.796659], [1.208758, 1.671507, 28.649843], [1.207843, 1.672289, 36.909625], [1.21404, 1.664687, 45.182791], [4.088492, 1.209571, 28.017545], [4.087343, 1.207211, 36.285622], [4.089354, 1.20837, 44.561607], [1.669542, 4.551731, 28.624642], [1.671657, 4.551789, 36.909625], [1.66732, 4.54822, 45.169927], [4.545016, 4.093905, 28.00404], [4.551157, 4.086711, 36.285622], [4.547223, 4.090655, 44.538096], [5.324184, 5.512558, 22.143264], [5.352331, 5.657131, 30.39249], [5.349303, 5.658888, 38.664124], [5.344149, 5.633976, 46.940807], [3.28688, 2.784415, 30.393171], [3.289197, 2.779388, 38.664124], [3.29897, 2.806953, 46.926905], [-0.01241, 0.008889, 24.1837], [0.0, 0.0, 32.464622], [9.5e-05, 0.0001, 40.731984], [2.874068, 2.888364, 24.178885], [2.8795, 2.8795, 32.464622], [2.879673, 2.879448, 40.730771], [2.884231, 2.871636, -0.005884], [0.000874, 0.004359, 28.322329], [0.0, 0.0, 36.597624], [-0.002056, -0.003815, 44.867719], [2.876786, 2.876125, 28.322109], [2.8795, 2.8795, 36.597624], [2.880685, 2.88266, 44.863189], [2.914911, 5.577849, 26.263621], [2.910778, 5.58863, 34.531123], [2.910853, 5.59039, 42.798801], [5.719932, 2.716972, 26.252805], [5.727722, 2.70913, 34.531123], [5.728385, 2.708031, 42.796123], [2.845653, 0.186604, 22.161697], [2.846865, 0.168328, 30.391746], [2.848222, 0.17037, 38.664124], [2.844044, 0.177181, 46.918096], [0.030381, 3.050532, 30.396056], [0.031278, 3.04987, 38.664124], [0.037825, 3.040105, 46.934674]]}}, "run_times": ["r²SCAN relaxation of a strained layer in the DFT code, 4 runs (20 atoms): 34 to 80 s each on 16 vCPUs (Intel Xeon).", "r²SCAN bands and permittivity of a strained layer in the DFT code, 2 runs (20 atoms): 194 to 314 s each on 16 vCPUs (Intel Xeon).", "r²SCAN, HSE06, dielectric-dependent hybrid and spin–orbit levels of a strained layer in the DFT code, 2 runs (20 atoms): 270 to 297 s each on 16 vCPUs (Intel Xeon).", "r²SCAN relaxation of the superlattice (120 atoms): 181 s on 16 vCPUs (Intel Xeon)."]}